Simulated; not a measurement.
{"formula": "Y3Ga5O12", "space_group": "Ia-3d", "property": "point defect", "of": {"defect": "interstitial H"}, "method": {"name": "DD-RSH-CAM supercell at one k-point, with the atoms held where r²SCAN left them after a search in PBEsol, and corrected for its size", "program": "VASP 6.6.1, with our DFT code for the band gap and the permittivities, and pydefect 0.10.1 for the correction", "known_error": "Hydrogen's levels were 0.13 eV from measured ones on average in eight semiconductors, though in wide gaps it came out deep where a shallow state is also seen."}, "notes": ["Charges from +1 to −1 were calculated, in a supercell of 80 atoms whose images lie 10.6 Å apart. There, at one mean-value k-point, away from Γ, VASP relaxed ten defect structures with PBEsol, and then, with r²SCAN, the best at each charge that the defect held. A relaxation stops, often at its first step in the second functional, once it is predicted to gain under 4 meV more in the first or 8 meV in the second, and that gain is counted. One that runs out of steps may have up to 50 meV left. The size correction (after Kumagai and Oba) uses a static permittivity of 12.5.", "VASP then ran DD-RSH-CAM on four of the defect's structures and on the perfect cell, with the atoms held. Those are the states that were stable in r²SCAN or might become so, and the hybrid hasn't tested any other charge. The valence-band top is the perfect cell's highest level, moved by r²SCAN's step from its k-point to the true top, and the gap of 6.8 eV is DD-RSH-CAM's by our DFT code. DD-RSH-CAM's share of exact exchange falls from 100% at short range to 26% at long range, which is the inverse of the crystal's electronic permittivity, and is half way between at 0.3 Å.", "Only its likeliest places were calculated, so a lower one may have been missed. Only the nearest neighbours are listed, so longer bonds may be left out.", "In our tests on nine oxides of Zn, Cd or main-group metals, DD-RSH-CAM's gap was always wider than the measured one, by 0.7 eV on average. So this gap may be too wide, and levels may lie nearer one edge or both than is given.", "The remaining notes are on the crystal's structure and ground state.", "The gap in r²SCAN is typically 20 to 30% too narrow, by our tests."], "structure": {"cell": {"a": 12.282}, "sites": [["Y", "24c", 0.125, 0, 0.25], ["Ga", "16a", 0, 0, 0], ["Ga", "24d", 0.375, 0, 0.25], ["O", "96h", 0.0276, 0.0552, 0.6499]], "relaxed_in": "r²SCAN", "starting_structure": "a measured one from the Crystallography Open Database"}, "values": {"host_band_gap_eV": 6.8, "stable_charges": [1, -1], "transition_levels": [{"charges": "+1/-1", "above_valence_band_eV": 5.58, "below_conduction_band_eV": 1.21}]}, "ground_state": {"method": "r²SCAN", "program": "our DFT code", "energy_above_hull_meV_per_atom": 0, "magnetic_order": "none"}, "notes_on_the_results": {"notes": ["As the Fermi level rises through the gap, the defect's charge goes from +1 to −1. (+1/−1) lies 5.58 eV above the valence-band top and 1.21 eV below the conduction-band bottom. It takes more than one electron at once (negative U), and there the charge 0 lies 1.18 eV higher by a hydrogen-like estimate.", "Counting from the valence-band top, the study from r²SCAN's energies, in HSE06's gap of 5.3 eV, has (+1/−1) at 4.38 eV. That puts (+1/−1) 0.97 eV below HSE06's conduction-band bottom.", "At a charge of +1, it has 1 O at 1.05 Å. At a charge of −1, it has 2 Ga at 1.72 Å."]}, "run_times": {"this_property": ["Our DFT code, r²SCAN DFPT permittivity and Born charges with their ground state (80 atoms, 3×3×3 k-mesh, further k-points of its own for the field's response): 5 s on one H100 GPU.", "Our DFT code, RPA@r²SCAN dielectric matrix at one q-point with its ground state (80 atoms, 1 k-point, 3,864 empty bands, 100 eV screening cutoff): 6.0 min on 16 vCPUs (AMD EPYC).", "Our DFT code, DD-RSH-CAM single point (80 atoms, 2×2×2 k-mesh): 4.6 min on 32 vCPUs (AMD EPYC).", "Our DFT code, r²SCAN single point (80 atoms, 3×3×3 k-mesh): 10 s on 16 vCPUs (AMD EPYC).", "Our DFT code, HSE06 single point (80 atoms, 2×2×2 k-mesh): 2.6 min on 32 vCPUs (AMD EPYC).", "Our DFT code, r²SCAN single point with band energies (80 atoms, 3×3×3 k-mesh, bands at 4 k-points): 16 s on 16 vCPUs (AMD EPYC).", "Our DFT code, r²SCAN DFPT Γ-point phonons, permittivity and Born charges with their ground state (80 atoms, 3×3×3 k-mesh, further k-points of its own for the field's response): 7.0 min on 16 vCPUs (AMD EPYC).", "pydefect, finite-size charge corrections, 15 runs: 2 to 3 s each on 4 vCPUs, summing to 35 s.", "Its runs, timed or not, include those on the perfect crystal, and the semilocal search for the defect's structures."]}}